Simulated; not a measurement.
{"formula": "SrS", "space_group": "Fm-3m", "property": "the electronic and static permittivities, Born charges and optical vibrations at Γ", "method": {"name": "the dielectric response, starting from the crystal as relaxed in HSEsol", "program": "our DFT code", "run_in": "HSEsol", "as_run": ["Our DFT code calculated the response to a field and the vibrations at Γ by perturbation theory in HSEsol, for the relaxed crystal."], "by_quantity": ["birefringence: HSEsol, of the electrons alone, at long wavelengths; in size", "refractive index: HSEsol, of the electrons alone, at long wavelengths"], "in_general": "Perturbation theory gives the electronic permittivity and, except in most magnets, the Born charges. Where it can't take the ground state's functional, another stands in. Harmonic vibrations give the ions' part. Against measurements, r²SCAN's electronic permittivity was typically 5% off (HSE06's 2%), at worst 31% high or 66% low, and the top frequency 3%. Across 120 crystals, r²SCAN's static permittivity was typically 4% off below 20, and 21% above. Our DFT code gives the electrons' response and force constants. A repeat uses VASP. Our own scripts take slopes where runs give only forces or Berry phases, impose symmetry and sum rules, find the modes, and apply Gonze and Lee's formulas."}, "notes": ["Our DFT code calculated the response to a field and the vibrations at Γ by perturbation theory in HSEsol, for the relaxed crystal."], "values": {"electronic_permittivity": 4.31, "static_permittivity": 10.4, "refractive_index": 2.077, "birefringence": 0, "lowest_optical_vibration_at_Γ_in_cm⁻¹": 189, "highest_vibration_at_Γ_without_the_longitudinal_shift_in_cm⁻¹": 189, "highest_vibration_at_Γ_with_the_longitudinal_shift_in_cm⁻¹": 293}, "structure": {"cell": {"a": 5.977}, "sites": [["Sr", "4a", 0, 0, 0], ["S", "4b", 0.5, 0.5, 0.5]], "relaxed_in": "HSEsol", "starting_structure": "a measured one from the Crystallography Open Database"}, "notes_on_the_results": {"notes": ["Electronic permittivity ε∞, with the ions held: 4.31. Well below the gap and above the vibrations, the mean gives a refractive index of 2.077.", "Born charges in e, as means over directions: Sr +2.35, S −2.35.", "Static permittivity, with the ions free and the cell held: 10.4. The ions' part comes from the vibration at 189 cm⁻¹, whose kinetic energy is 73% S and 27% Sr.", "Optical vibrations at Γ, without the longitudinal shift, in cm⁻¹: 189* (×3). Those marked * are infrared-active. With the field that a long polar wave brings, the highest frequency in any direction is 293 cm⁻¹."]}, "run_times": {"this_calculation": ["Our DFT code, HSEsol DFPT Γ-point phonons with their ground state (2 atoms, 6×6×6 k-mesh): 13 s on 16 vCPUs (Intel Xeon).", "Our DFT code, HSEsol single point (2 atoms, 4×4×4 k-mesh): 4 s on 16 vCPUs (Intel Xeon).", "Our DFT code, HSEsol DFPT permittivity and Born charges with their ground state (2 atoms, 4×4×4 k-mesh, 4×4×4 k-mesh for the field's response in a reduced basis, 3×3×3 k-mesh for the exact exchange in that response): 15 s on 16 vCPUs (Intel Xeon).", "Together these used 8.5 vCPU-minutes."]}}